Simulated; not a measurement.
{"formula": "TbHo3S6", "space_group": "P2_1/m", "property": "point defect", "of": {"defect": "interstitial Ho"}, "method": {"name": "DD-RSH-CAM supercell at one k-point, with the atoms held where r²SCAN left them after a search in PBEsol, and corrected for its size, with the 4f electrons of Ho held in the core, as many as Ho³⁺ has", "program": "VASP 6.6.1, with our DFT code for the band gap and the permittivities, and pydefect 0.10.1 for the correction", "known_error": "This sort of defect wasn't checked systematically, but donors' levels deeper than 0.1 eV were 0.4 eV from measured ones on average, and anion vacancies' 0.2 eV; any level at which the 4f shell of Ho gains or loses an electron is missing, and so is any charge that needs one."}, "notes": ["Charges from +3 to +1 were calculated, in a supercell of 60 atoms whose images lie 11.0 Å apart. There, at one mean-value k-point, away from Γ, VASP relaxed six defect structures with PBEsol, and then, with r²SCAN, the best at each charge that the defect held. A relaxation stops, often at its first step in the second functional, once it is predicted to gain under 4 meV more in the first or 8 meV in the second, and that gain is counted. One that runs out of steps may have up to 50 meV left. The size correction (after Kumagai and Oba) uses a static permittivity of 14.6 to 17.7 by axis.", "Only its likeliest places were calculated, so a lower one may have been missed.", "The remaining notes are on the crystal's structure and ground state.", "Tb and Ho are calculated as trivalent, with their 4f electrons held in the core, so those moments and levels are left out. Their PAW files are pslibrary's, regenerated with an added f projector that was set by agreement with VASP.", "The gap in r²SCAN is typically 20 to 30% too narrow, by our tests."], "caution": "Some of these results are doubtful; see the notes after them.", "structure": {"cell": {"a": 10.966, "b": 3.925, "c": 11.233, "beta": 108.77}, "sites": [["Tb", "2e", 0.0452, 0.25, 0.1913], ["Ho", "2e", 0.1611, 0.25, 0.5843], ["Ho", "2e", 0.4343, 0.25, 0.3317], ["Ho", "2e", 0.682, 0.25, 0.0032], ["S", "2e", 0.1122, 0.25, 0.9626], ["S", "2e", 0.3973, 0.25, 0.5623], ["S", "2e", 0.4774, 0.25, 0.1127], ["S", "2e", 0.7433, 0.25, 0.7757], ["S", "2e", 0.8077, 0.25, 0.2509], ["S", "2e", 0.9184, 0.25, 0.5975]], "relaxed_in": "r²SCAN", "starting_structure": "a calculated one from the Alexandria database"}, "values": {"stable_charges": null, "transition_levels": null}, "ground_state": {"method": "r²SCAN", "program": "our DFT code", "energy_above_hull_meV_per_atom": 3, "magnetic_order_without_4f_moments": "none"}, "notes_on_the_results": {"notes": ["VASP then ran DD-RSH-CAM on two of the defect's structures and on the perfect cell, with the atoms held. Those are the states that were stable in r²SCAN or might become so, and the hybrid hasn't tested any other charge. The valence-band top is the perfect cell's highest level, moved by r²SCAN's step from its k-point to the true top, and the gap of 2.2 eV is DD-RSH-CAM's by our DFT code. The 4f electrons of Tb and Ho are held in the core, so any band edge, level or trapping that they would bring is left out. DD-RSH-CAM's share of exact exchange falls from 100% at short range to 16% at long range, which is the inverse of the crystal's electronic permittivity, and is half way between at 0.4 Å.", "Its levels in DD-RSH-CAM aren't settled, since at a charge of +2 a carrier has a wide orbital, which in so small a cell gains up to 0.3 eV too much by exchange with itself.", "Counting from the valence-band top, the study from r²SCAN's energies, in HSE06's gap of 1.9 eV, has (+3/+2) not settled; (+2/+1) not settled; (+1/0) not settled. Not all of that study's levels are settled.", "These further numbers aren't settled. By DD-RSH-CAM's own states, at +3 and +2, (+3/+2) lies 0.58 eV below the conduction-band bottom. The energy of so spread an electron depends on the cell. At its one k-point, the perfect crystal's lowest empty level lies 0.31 eV above the conduction-band bottom, and the electron gains up to 0.25 eV by exchange with itself."]}, "run_times": {"this_property": ["Our DFT code, r²SCAN DFPT permittivity and Born charges with their ground state (20 atoms, 48 k-points, 336-point k-mesh for the field's response in a reduced basis): 8.6 min on 16 vCPUs (Intel Xeon).", "Our DFT code, RPA@r²SCAN dielectric matrix at one q-point with its ground state (20 atoms, 2 k-points, 1,909 empty bands, 150 eV screening cutoff): 1.8 min on 16 vCPUs (Intel Xeon).", "Our DFT code, DD-RSH-CAM single point (20 atoms, 48 k-points): 3.8 min on 32 vCPUs (Intel Xeon).", "Our DFT code, r²SCAN single point (20 atoms, 24 k-points): 16 s on 4 vCPUs (Intel Xeon).", "Our DFT code, HSE06 single point (20 atoms, 48 k-points): 2.0 min on 32 vCPUs (Intel Xeon).", "Our DFT code, r²SCAN single point with band energies (20 atoms, 48 k-points, bands at 4 k-points): 31 s on 4 vCPUs (Intel Xeon).", "Our DFT code, r²SCAN DFPT Γ-point phonons, permittivity and Born charges with their ground state (20 atoms, 48 k-points, 336-point k-mesh for the field's response in a reduced basis): 26 min on 16 vCPUs (Intel Xeon).", "pydefect, finite-size charge corrections, 9 runs: 2 to 3 s each on 4 vCPUs, summing to 21 s.", "Its runs, timed or not, include those on the perfect crystal, and the semilocal search for the defect's structures."]}}